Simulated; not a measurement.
{"formula": "AgSnIrS3", "space_group": "Cmcm", "property": "band gap", "method": {"name": "HSE06, without phonons or spin–orbit coupling, but for the values that name the coupling", "program": "dft", "known_error": "In our tests on nine compounds of Pd, Pt or Ir without moments, none an oxide, fluoride or chloride, HSE06 missed the measured gap by 0.3 eV on average, either way."}, "notes": ["In our tests on eight semiconductors of Ru or Ir, HSE06's gaps were 0.3 eV wider than measured on average, and r²SCAN's were the nearer in six.", "HSE06's band edges were sought on its k-mesh, at points where the ground state's bands lie at or near their edges, and where its own levels pointed to a narrower gap. So a place that symmetry doesn't fix is usually taken from those bands, and is only rough.", "The change that spin–orbit coupling makes to the gap is from HSE06 made self-consistent with it.", "Coordinates of k are in the reciprocal axes of the conventional cell.", "The remaining notes are on the crystal's structure and ground state.", "r²SCAN puts Cu's and Ag's filled d levels too high, so such a compound's gap is typically 0.6 to 1.1 eV too narrow, and can close."], "structure": {"cell": {"a": 3.626, "b": 15.474, "c": 9.015}, "sites": [["Ag", "4c", 0, 0.3043, 0.25], ["Sn", "4c", 0, 0.6637, 0.25], ["Ir", "4a", 0, 0, 0], ["S", "4c", 0, 0.045, 0.25], ["S", "8f", 0, 0.4002, 0.0269]], "relaxed_in": "r²SCAN", "starting_structure": "a calculated one from the Open Quantum Materials Database"}, "values": {"band_gap_eV": 0.41, "gap_type": "indirect", "valence_top_at": "near k = (0.44, 0, 0.33)", "conduction_bottom_at": "near k = (0.51, 0, 0)", "least_direct_gap_eV": 0.57, "least_direct_gap_at": "near k = (0.47, 0, 0)", "band_gap_with_spin_orbit_eV": 0.44, "least_direct_gap_with_spin_orbit_eV": 0.6}, "ground_state": {"method": "r²SCAN", "program": "dft", "energy_above_hull_meV_per_atom": 84, "band_gap_eV": 0.0, "band_gap_with_spin_orbit_eV": 0.0, "magnetic_order": "none"}, "notes_on_the_results": {"notes": ["At their nearest, the two edges' k-points lie 0.26 Å⁻¹ apart."]}, "run_times": {"this_property": ["HSE06 single point with band energies, 8 runs (12 atoms): from 26 s (24 k-points, bands at 11 k-points) to 53 s (81 k-points, bands at 13 k-points) on 16 vCPUs (AMD EPYC), summing to 5.1 min.", "HSE06 single point, 3 runs (12 atoms): from 39 s (24 k-points) to 89 s (81 k-points) on 16 vCPUs (AMD EPYC), summing to 2.9 min.", "HSE06+SOC single point with band energies, 3 runs (12 atoms, 48 k-points): from 3.2 min (bands at 3 k-points) to 3.9 min (bands at 7 k-points) on 32 vCPUs (AMD EPYC), summing to 10 min.", "Together these used 7.7 vCPU-hours."]}}